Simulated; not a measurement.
{"formula": "HfNbSb", "space_group": "Pnma", "property": "relaxed structure and formation energy", "method": {"name": "r²SCAN", "program": "dft", "known_error": "On compounds other than oxides and halides in our tests, it missed measured formation enthalpies by 0.06 eV per atom and volumes by 1.6% on average. Its competing phases and elements may have used any of our builds. Put on one zero, their energies agreed within 0.13 meV per atom in nine of ten, but about one magnetic run in fifty ended in another state."}, "notes": ["A learned potential took the relaxation's first steps, and DFT finished it. No distortion of lower symmetry was looked for, except any that an order of spins or orbitals brings, so the crystal may be unstable against one.", "The values with spin–orbit coupling rest on a further run, with no atom moved. All the others leave it out.", "The hull is built from a list of measured and predicted phases of these elements, in the same method. Most of those were relaxed by a learned potential and then loosely by DFT, which in a few left the potential's cell as it was.", "In our tests the cohesive energies of 22 transition metals missed by 0.4 eV per atom on average, and a compound carries its elements' errors in proportion.", "The states at the Fermi level are averaged over about 0.1 eV.", "The formation energy is relative to hcp Hf, bcc Nb and rhombohedral Sb.", "Our list of phases has no other structure of this formula, so none was compared."], "structure": {"cell": {"a": 7.328, "b": 3.764, "c": 8.945}, "sites": [["Hf", "4c", 0.0586, 0.25, 0.1667], ["Nb", "4c", 0.1285, 0.25, 0.5624], ["Sb", "4c", 0.2425, 0.25, 0.8612]], "relaxed_in": "r²SCAN", "before_relaxation": {"source": "a calculated one from the Alexandria database", "space_group": "Pnma", "cell": {"a": 7.394, "b": 3.747, "c": 8.988}, "sites": [["Hf", "4c", 0.0573, 0.25, 0.1648], ["Nb", "4c", 0.1282, 0.25, 0.563], ["Sb", "4c", 0.244, 0.25, 0.8605]]}}, "values": {"formation_energy_eV_per_atom": -0.487, "energy_above_hull_meV_per_atom": 0, "cohesive_energy_eV_per_atom": 5.6, "band_gap_eV": 0.0, "states_at_fermi_level_per_eV_per_atom": 0.45, "unenhanced_sommerfeld_coefficient_mJ_per_K2_per_mol_of_atoms": 1.06, "density_g_per_cm3": 10.59, "volume_Å3_per_atom": 20.56, "magnetic_order": "none", "formation_energy_with_spin_orbit_eV_per_atom": -0.488, "band_gap_with_spin_orbit_eV": 0.0, "states_at_fermi_level_with_spin_orbit_per_eV_per_atom": 0.43, "dimensions_of_bonding": 3, "is_polar": false, "nearest_neighbours_Å": {"Nb–Sb": 2.77, "Hf–Sb": 2.91}, "neighbours": {"Hf": "5 Sb (2 at 2.91, 2 at 2.95 and 1 at 3.05 Å), 6 Nb at 3.11 to 3.76 Å and 4 Hf (2 at 3.63 and 2 at 3.76 Å)", "Nb": "4 Sb (2 at 2.77, 1 at 2.80 and 1 at 2.91 Å), 2 Nb at 2.89 Å and 5 Hf (2 at 3.11, 2 at 3.36 and 1 at 3.58 Å)", "Sb": "4 Nb (2 at 2.77, 1 at 2.80 and 1 at 2.91 Å) and 5 Hf (2 at 2.91, 2 at 2.95 and 1 at 3.05 Å)"}, "shortest_distances_of_other_pairs_Å": {"Sb–Sb": 3.76}, "lowest_mixture_of_other_formulas": [{"formula": "Hf5Sb3", "space_group": "I4/mcm", "share_of_atoms": 0.444, "formation_energy_eV_per_atom": -0.557, "structure_is_by_analogy": true}, {"formula": "Nb3Sb", "space_group": "Pm-3n", "share_of_atoms": 0.444, "formation_energy_eV_per_atom": -0.364, "structure_is_from": "the Materials Project"}, {"formula": "HfSb", "space_group": "Cmcm", "share_of_atoms": 0.111, "formation_energy_eV_per_atom": -0.624, "structure_is_from": "the Materials Project"}], "energy_above_that_mixture_meV_per_atom": -9}, "notes_on_the_results": {"notes": ["The relaxed crystal is itself among the listed phases, one built by analogy with a form of HfNbP.", "No lower state came from starting with parallel or opposed spins."]}, "run_times": {"relaxation_and_ground_state": ["The learned potential PET-MAD, first guess at the structure, which DFT may not use (12 atoms): 11 s on 4 vCPUs (Intel Xeon).", "r²SCAN single point, 9 runs (12 atoms): from 16 s (144 k-points, light settings) to 47 s (126 k-points, spin-polarised, light settings) on 4 vCPUs (AMD EPYC), summing to 4.2 min.", "r²SCAN single point, 4 runs: from 13 s (12 atoms, 360 k-points) to 25 s (24 atoms, 72 k-points, spin-polarised, light settings) on 16 vCPUs (AMD EPYC), summing to 76 s.", "r²SCAN relaxation (12 atoms, 168 k-points, 6 steps): 17 s on 16 vCPUs (AMD EPYC).", "r²SCAN single point with band energies (12 atoms, 192 k-points, bands at 179 k-points): 20 s on 16 vCPUs (AMD EPYC).", "r²SCAN single point with density of states (12 atoms, 72 k-points, 576-point k-mesh for the density of states): 19 s on 16 vCPUs (AMD EPYC).", "r²SCAN+SOC single point with density of states (12 atoms, 72 k-points, 576-point k-mesh for the density of states): 58 s on 16 vCPUs (AMD EPYC).", "Together these used 68 vCPU-minutes."]}}